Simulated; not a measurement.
{"material": "amorphous SiO₂/largely crystalline HfO₂ with an oxide layer of 75% Gd and 25% Ge", "family": "dipole layers between amorphous silica and largely crystalline hafnia", "design": {"dopant": "Ge", "codopant": "Gd", "share": 75}, "added_cations_1e14_per_cm2": {"Gd": 5.44, "Ge": 1.81}, "method": "Learned potentials made this structure. NEP89 quenched the two films, and PET-MAD relaxed them, and then, with every mass set to 25 u, melted the middle of the stack at 5000 K, held it at 3200 K for 4.5 ps, cooled it to 1400 K in 9 ps and then to 100 K, and relaxed it. r²SCAN in VASP at 420 eV (PAW, Γ point, dipole correction) then relaxed it for up to 12 steps, towards 0.12 eV/Å. Atoms tagged 0 stayed where the potentials put them, and those tagged 2 moved as one body. A threshold shift is the vacuum step of a blank, which is the same stack with a layer of HfO₂, less this stack's. The learned potential is poor for open 4f shells, so it melted Y in place of Gd, and only the DFT relaxation tells the two apart. There Gd is trivalent, with its 4f electrons held in the core, so their levels are left out of the gap. Our DFT code has no PAW file of Eu, Gd or Yb with 4f in the core, so VASP calculated these cells. The undoped ones are our DFT code's.", "check_against_measurements": "This method missed its check: for six elements, differences between mean shifts were 0.32 V off, where 0.25 was allowed and predicting no change gives 0.44. That supports a large change's direction, and not its size. The other quantities are unchecked. Measured with Gd alone, in other stacks: about −0.35 V from a cap of unknown dose, though +0.11 V without the gate's silicon overlayer (Caraveo-Frescas et al., Applied Physics Letters, 2012). No measured shift was compared for Ge.", "limits": "There is no silicon channel, gate metal or fixed charge, and the layer was put at the interface by hand. The potentials have no explicit long-range electrostatics. PET-MAD's energies favour large dipoles more than r²SCAN's do, so it probably exaggerates differences between layers. The slab's free faces can set its gap. The melt's height is fixed by an assumed volume for each oxide, which the added thickness mostly repeats.", "note": "This is one small glass. Its step scatters from glass to glass by 0.6 to 1.2 V, depending on the layer, so only the mean of many is a prediction. A state's shares are of its weight inside VASP's PAW spheres, and another division would give other shares.", "zero_of_the_shifts": "The blank only adds HfO₂ to HfO₂, which should shift nothing, yet its vacuum step lies 0.26 ± 0.05 V from that of the stack with no layer, for an unknown cause. So the zero of these shifts is unsure by about that much, and those from the blank were mostly more negative than the measured ones.", "threshold_shift_of_all_cells_V": {"mean": -0.382, "standard_error": 0.074, "cells": 127, "mean_from_the_stack_with_no_layer": -0.122}, "r2SCAN": {"vacuum_step_hafnia_less_silica_eV": -1.818, "slab_gap_eV": 4.108, "highest_filled_state_shares": {"O": 0.92, "Si": 0.01, "Hf": 0.0, "Gd": 0.06, "Ge": 0.0}, "lowest_empty_state_shares": {"O": 0.15, "Si": 0.0, "Hf": 0.84, "Gd": 0.01, "Ge": 0.0}, "threshold_shift_V": 0.191, "largest_force_left_eV_per_angstrom": 0.442, "dopants": {"Gd": {"effective_coordination_number": 4.72, "oxygen_bond_angstrom": 2.266, "share_of_its_oxygens_on_Si": 0.62, "share_of_its_oxygens_on_Hf": 0.38}, "Ge": {"effective_coordination_number": 3.9, "oxygen_bond_angstrom": 1.757, "share_of_its_oxygens_on_Si": 0.5, "share_of_its_oxygens_on_Hf": 0.25}}, "Si_O_Si_bridges": 39, "oxygens_on_one_Si": 18, "O_O_bonds": 0}, "structure_from_the_learned_potentials": {"cell_angstrom": [10.5, 10.5, 29.0], "elements": "O O O Si O Si Si Si O O O O O O Si O Si Si O O O O O O Si O Si O O Si Si Si O Si O O O Si Si O O O O O O O O Si O O O Si O Si O O O O O O Si O Si O Si O Si O Si O Si O O O O O O O Hf O O O O O O Hf Hf Hf O Hf O Hf O O Hf O O O O O O O O O O Hf O O Hf O O O O Hf O Hf Hf O O O O Hf O Hf O O Hf O O O Hf Hf O O Hf Hf Hf Hf O Hf Hf O O Hf Gd Gd O O O O Ge O O O O Gd O Gd Gd Gd O Ge O O O", "tags": "101000111111111001111000110001010101111100111011101011100000001001110000112112112122122211111222121211211222112211112222212112211111212222212221111111111111111111111", "positions_angstrom": [[1.808, 8.236, 9.299], [4.009, 0.845, 5.626], [2.887, 6.451, 14.088], [4.506, 9.771, 5.741], [3.148, 3.468, 6.094], [2.521, 4.906, 6.69], [3.043, 5.181, 9.626], [9.198, 2.952, 9.141], [5.192, 1.485, 13.685], [8.573, 7.397, 12.507], [4.189, 4.52, 16.655], [4.3, 3.611, 12.545], [1.622, 5.694, 10.096], [4.026, 8.396, 10.63], [3.579, 2.695, 11.395], [4.399, 2.02, 7.986], [7.486, 9.611, 5.933], [4.519, 0.899, 9.256], [2.16, 2.214, 12.05], [3.149, 0.038, 9.376], [5.839, 3.839, 14.776], [7.993, 0.663, 5.791], [10.472, 0.589, 6.176], [8.596, 8.468, 5.518], [2.684, 9.234, 10.25], [6.477, 6.755, 14.015], [9.773, 7.464, 6.074], [3.448, 8.718, 5.03], [9.188, 4.302, 8.204], [1.292, 6.684, 14.024], [3.411, 1.947, 6.689], [7.122, 6.626, 12.573], [0.634, 7.739, 5.185], [8.514, 4.23, 11.531], [2.069, 1.305, 7.347], [9.912, 8.113, 10.304], [9.56, 5.51, 11.041], [4.717, 2.999, 13.988], [9.854, 7.067, 11.568], [8.031, 3.358, 10.231], [2.666, 6.396, 5.982], [0.243, 10.16, 8.572], [6.271, 7.263, 11.335], [0.696, 7.052, 12.505], [9.529, 3.336, 12.383], [9.349, 5.873, 6.002], [5.745, 10.291, 9.318], [9.787, 0.988, 15.034], [7.308, 5.023, 12.235], [8.902, 1.745, 8.07], [4.62, 1.711, 10.671], [9.834, 4.478, 6.715], [4.36, 5.802, 10.321], [3.034, 3.402, 16.413], [0.03, 2.61, 10.009], [1.863, 9.152, 6.87], [10.144, 7.732, 7.651], [6.03, 9.548, 5.16], [9.42, 3.087, 5.91], [0.948, 4.583, 6.864], [9.185, 1.55, 6.47], [3.348, 5.159, 8.047], [5.082, 7.222, 10.266], [7.209, 9.273, 7.496], [2.166, 7.961, 5.756], [2.99, 3.652, 10.227], [0.252, 8.514, 8.95], [8.342, 2.22, 18.043], [1.078, 0.036, 7.232], [4.611, 9.432, 7.339], [5.838, 8.989, 8.294], [5.655, 7.423, 8.682], [10.467, 0.472, 16.454], [1.564, 4.073, 16.455], [1.702, 4.334, 23.918], [5.453, 0.8, 16.391], [0.674, 9.398, 18.312], [4.141, 0.825, 23.967], [9.816, 0.78, 18.482], [8.382, 4.235, 19.841], [1.737, 2.587, 21.961], [9.307, 4.264, 16.44], [1.701, 0.834, 23.914], [6.954, 7.828, 23.918], [0.589, 0.767, 20.222], [5.579, 4.328, 22.444], [0.33, 4.331, 22.442], [8.247, 6.077, 23.542], [0.599, 4.369, 20.267], [7.216, 2.507, 19.806], [5.926, 9.625, 18.348], [1.982, 6.112, 19.853], [5.902, 6.028, 18.428], [4.144, 4.327, 23.968], [5.578, 0.826, 22.445], [9.392, 0.83, 23.97], [3.345, 9.6, 18.069], [1.739, 9.579, 21.96], [3.088, 4.214, 19.942], [9.394, 4.329, 23.968], [0.555, 5.155, 14.101], [0.603, 7.818, 20.34], [9.71, 2.582, 22.152], [8.403, 0.755, 20.046], [8.406, 7.858, 20.214], [8.245, 9.577, 23.543], [9.715, 9.582, 22.154], [4.462, 2.577, 22.154], [7.267, 9.561, 19.877], [3.178, 2.433, 17.76], [6.989, 6.08, 21.959], [9.713, 6.079, 22.149], [3.115, 7.934, 20.09], [4.622, 4.487, 18.67], [5.87, 7.839, 20.257], [9.85, 4.466, 18.451], [8.244, 2.579, 23.545], [4.464, 9.576, 22.152], [6.99, 9.573, 21.961], [6.953, 4.331, 23.915], [1.703, 7.828, 23.912], [4.613, 0.806, 18.42], [1.74, 6.076, 21.956], [9.807, 7.798, 18.77], [0.588, 6.147, 18.368], [4.464, 6.077, 22.152], [0.328, 0.832, 22.444], [5.816, 0.862, 20.196], [3.123, 0.925, 19.863], [5.898, 4.299, 20.334], [2.043, 9.61, 19.827], [1.846, 2.577, 19.81], [9.395, 7.827, 23.964], [8.569, 9.414, 18.11], [0.331, 7.828, 22.44], [5.582, 7.826, 22.445], [2.995, 6.076, 23.54], [2.994, 2.578, 23.543], [4.144, 7.826, 23.968], [7.274, 6.057, 19.867], [2.995, 9.575, 23.542], [6.987, 2.577, 21.962], [6.951, 0.828, 23.915], [4.612, 7.825, 18.561], [0.921, 4.161, 11.43], [7.061, 2.592, 16.24], [5.784, 9.42, 14.434], [8.184, 0.984, 15.374], [10.468, 2.445, 14.72], [3.048, 10.383, 14.997], [0.165, 4.025, 15.368], [5.161, 7.79, 16.596], [8.608, 6.219, 18.296], [1.768, 9.797, 11.431], [3.391, 6.188, 18.401], [4.766, 6.216, 15.114], [10.266, 0.101, 13.794], [6.794, 9.284, 16.236], [1.594, 9.449, 16.15], [0.48, 0.87, 11.882], [0.375, 2.583, 18.432], [4.7, 0.198, 14.757], [0.84, 7.699, 15.196], [5.789, 2.698, 18.275], [3.367, 2.824, 14.944]]}, "structure_after_r2SCAN": {"cell_angstrom": [10.5, 10.5, 29.0], "elements": "O O O Si O Si Si Si O O O O O O Si O Si Si O O O O O O Si O Si O O Si Si Si O Si O O O Si Si O O O O O O O O Si O O O Si O Si O O O O O O Si O Si O Si O Si O Si O Si O O O O O O O Hf O O O O O O Hf Hf Hf O Hf O Hf O O Hf O O O O O O O O O O Hf O O Hf O O O O Hf O Hf Hf O O O O Hf O Hf O O Hf O O O Hf Hf O O Hf Hf Hf Hf O Hf Hf O O Hf Gd Gd O O O O Ge O O O O Gd O Gd Gd Gd O Ge O O O", "tags": "101000111111111001111000110001010101111100111011101011100000001001110000112112112122122211111222121211211222112211112222212112211111212222212221111111111111111111111", "positions_angstrom": [[1.806, 8.209, 9.262], [4.009, 0.845, 5.626], [2.831, 6.266, 13.765], [4.506, 9.771, 5.741], [3.148, 3.468, 6.094], [2.521, 4.906, 6.69], [2.983, 5.196, 9.604], [9.113, 2.959, 9.139], [5.269, 1.401, 13.482], [8.54, 7.404, 12.435], [3.813, 4.215, 16.352], [4.21, 3.597, 12.438], [1.531, 5.671, 10.029], [4.032, 8.407, 10.592], [3.507, 2.68, 11.276], [4.399, 2.02, 7.986], [7.486, 9.611, 5.933], [4.518, 0.882, 9.223], [2.108, 2.155, 11.92], [3.14, 0.024, 9.338], [5.689, 3.718, 14.636], [7.993, 0.663, 5.791], [10.472, 0.589, 6.176], [8.596, 8.468, 5.518], [2.693, 9.209, 10.195], [6.605, 6.804, 14.106], [9.773, 7.464, 6.074], [3.448, 8.718, 5.03], [9.188, 4.302, 8.204], [1.233, 6.395, 13.818], [3.411, 1.947, 6.689], [7.086, 6.677, 12.571], [0.634, 7.739, 5.185], [8.343, 4.274, 11.491], [2.069, 1.305, 7.347], [9.89, 8.132, 10.265], [9.388, 5.504, 10.914], [4.622, 2.844, 13.803], [9.776, 7.027, 11.456], [7.91, 3.376, 10.191], [2.666, 6.396, 5.982], [0.243, 10.16, 8.572], [6.189, 7.299, 11.379], [0.619, 6.86, 12.357], [9.298, 3.449, 12.461], [9.349, 5.873, 6.002], [5.747, 10.286, 9.319], [9.704, 0.543, 14.693], [7.153, 5.077, 12.218], [8.902, 1.745, 8.07], [4.593, 1.703, 10.629], [9.834, 4.478, 6.715], [4.284, 5.822, 10.333], [2.762, 3.008, 16.093], [-0.11, 2.582, 10.077], [1.863, 9.152, 6.87], [10.144, 7.732, 7.651], [6.03, 9.548, 5.16], [9.42, 3.087, 5.91], [0.948, 4.583, 6.864], [9.185, 1.55, 6.47], [3.348, 5.159, 8.047], [5.057, 7.216, 10.249], [7.209, 9.273, 7.496], [2.166, 7.961, 5.756], [2.919, 3.649, 10.138], [0.254, 8.515, 8.926], [8.14, 1.699, 17.62], [1.078, 0.036, 7.232], [4.611, 9.432, 7.339], [5.838, 8.989, 8.294], [5.655, 7.423, 8.682], [10.361, 0.239, 16.153], [1.235, 3.557, 16.075], [1.645, 3.989, 23.468], [5.304, 0.45, 16.01], [0.583, 9.088, 17.923], [4.084, 0.48, 23.518], [9.692, 0.408, 18.144], [8.299, 3.859, 19.276], [1.68, 2.242, 21.512], [9.101, 3.758, 15.956], [1.644, 0.489, 23.465], [6.897, 7.483, 23.469], [0.523, 0.415, 19.828], [5.522, 3.983, 21.995], [0.273, 3.986, 21.993], [8.19, 5.732, 23.093], [0.52, 4.066, 19.818], [7.111, 2.147, 19.359], [5.841, 9.26, 17.916], [1.893, 5.78, 19.434], [5.86, 5.711, 17.949], [4.087, 3.982, 23.519], [5.521, 0.481, 21.996], [9.334, 0.485, 23.521], [3.249, 9.286, 17.673], [1.682, 9.234, 21.511], [2.996, 3.844, 19.47], [9.337, 3.984, 23.518], [0.636, 4.804, 13.773], [0.524, 7.459, 19.903], [9.653, 2.237, 21.703], [8.313, 0.41, 19.7], [8.328, 7.49, 19.761], [8.188, 9.232, 23.094], [9.658, 9.237, 21.705], [4.405, 2.232, 21.705], [7.192, 9.209, 19.431], [2.935, 1.963, 17.353], [6.932, 5.734, 21.509], [9.656, 5.734, 21.699], [3.03, 7.639, 19.687], [4.56, 4.203, 18.275], [5.804, 7.489, 19.835], [9.824, 4.152, 17.966], [8.187, 2.234, 23.096], [4.406, 9.231, 21.703], [6.933, 9.228, 21.512], [6.896, 3.986, 23.465], [1.646, 7.483, 23.462], [4.523, 0.449, 18.005], [1.682, 5.731, 21.506], [9.745, 7.466, 18.333], [0.552, 5.809, 17.916], [4.407, 5.732, 21.702], [0.27, 0.487, 21.995], [5.744, 0.507, 19.752], [3.05, 0.585, 19.477], [5.846, 3.991, 19.902], [1.962, 9.3, 19.406], [1.76, 2.212, 19.381], [9.338, 7.482, 23.515], [8.512, 9.084, 17.753], [0.273, 7.483, 21.99], [5.525, 7.481, 21.996], [2.937, 5.731, 23.091], [2.936, 2.233, 23.094], [4.086, 7.481, 23.519], [7.224, 5.707, 19.399], [2.938, 9.23, 23.093], [6.93, 2.232, 21.512], [6.893, 0.482, 23.465], [4.506, 7.551, 18.195], [0.823, 4.148, 11.411], [6.972, 2.172, 15.809], [5.615, 9.227, 13.893], [8.102, 0.567, 14.869], [10.432, 1.952, 14.151], [2.932, 10.184, 14.552], [-0.069, 3.574, 14.828], [4.906, 7.496, 16.196], [8.574, 5.877, 17.838], [1.783, 9.723, 11.39], [3.365, 5.89, 18.088], [4.658, 5.861, 14.818], [10.316, -0.473, 13.624], [6.67, 8.709, 15.63], [1.487, 9.177, 15.729], [0.456, 0.742, 11.842], [0.177, 2.234, 18.116], [4.588, 0.006, 14.354], [0.71, 7.295, 15.033], [5.618, 2.381, 17.87], [3.237, 2.492, 14.635]]}, "run_times": ["melt and quench of 2 cells with the learned potential PET-MAD, 64 runs (165 atoms): 3,140 to 6,475 s each on 4 vCPUs (AMD EPYC, Intel Xeon).", "r²SCAN relaxation in VASP, 128 runs (165 atoms): 1,196 to 7,557 s each on 16 vCPUs (AMD EPYC, Intel Xeon).", "HSE06 single point in VASP, 4 runs (165 atoms): 1,632 to 2,377 s each on 16 vCPUs (AMD EPYC)."]}